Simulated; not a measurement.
{"material": "amorphous Si₀.₆La₀.₄O₁.₈ on GaN", "family": "amorphous insulators on GaN and silicon carbide", "design": {"channel": "GaN", "host": "Si", "guest": "La", "share": 0.4, "nitrogen": 0}, "what": "one periodic stack of amorphous Si₀.₆La₀.₄O₁.₈ and GaN(0001), with two interfaces", "formula": "Ga120La16H18N120O81Si24", "method": "Quenched from the melt with the learned potential PET-MAD, and partly relaxed in r²SCAN with the channel's inner planes held. The barriers use this stack's line-up, HSE06 edges for the channel, and dielectric-dependent PBE0 edges for the vibrating glass. The channel is two mirrored halves, whose backs are capped with hydrogen and face each other across a gap.", "check_against_measurements": {"summary": "Barriers for holes were compared with 18 photoemission values from three groups, mostly of simple oxides on GaN. A change of insulator within one group's values was 0.63 eV off, against 1.03 eV for predicting no change, but among the metal oxides alone it was hardly better than predicting no change. Barriers for electrons failed the same check (1.6 eV off, no better than no change), and oxynitrides, the interface's own dipole and the other properties are unchecked.", "properties": {"barrier for holes": {"bar": "missed, with an error in a change of 0.63 eV, where 0.5 was allowed and predicting no change gives 1.03", "least_change_taken_as_resolved": "0.65 eV"}}, "failed": {"barrier for electrons": "an error in a change of 1.63 eV, against a bar of 0.50 and 1.60 for predicting no change"}}, "known_limit": "Against 12 measured cases on GaN and SiC, ten of this method's conduction edges were within about 0.8 eV, as often high as low. MgO's was about 3 eV too low, and that of an oxide of Al and Ti 1.5 eV too high. So a change in the barrier for electrons between insulators was no better than predicting none.", "caveats": ["By our own rule, a cell is partly crystallised if its cations' strongest Bragg peak is over half a perfect crystal's. Glassy ones have 0.15 to 0.4 of it, and some lie between.", "The hybrid's gaps of these glasses can miss those of real films by about 2 eV either way. Silica's is 9.9 eV against a measured 8.9 (Afanas'ev and Stesmans, 2000), and MgO's barriers on GaN are 2.3 eV for holes and 0.1 for electrons, against a measured 1.2 and 2.8 (Supardan and colleagues, 2019)."], "against_photoemission": "This very pair wasn't compared. In the check's SiO₂ on GaN, the barrier for holes is within 0.1 eV of the median of 2 series of measurements (whose values span 1.2 eV). This design may miss by another amount.", "quench_ps": 13.8, "partly_crystallised": false, "strongest_bragg_peak_of_the_cations": 0.201, "barriers_ev": {"electrons": 2.917, "holes": 1.283}, "r2scan_gap_at_one_k_point_ev": 2.04, "largest_force_left_ev_angstrom": 0.081, "structure_from_learned_potential": {"lattice_angstrom": [[9.567, 5.524, 0.0], [-9.567, 5.524, 0.0], [0.0, 0.0, 47.327]], "sites_fractional": [["Ga", 0.0003, 0.4964, 0.5877], ["Ga", 0.1691, 0.83, 0.598], ["Ga", 0.0023, 0.0026, 0.5956], ["Ga", 0.1745, 0.3297, 0.5915], ["Ga", 0.3409, 0.6661, 0.595], ["Ga", 0.3421, 0.1607, 0.5928], ["Ga", 0.5047, 0.4934, 0.5934], ["Ga", 0.6666, 0.8264, 0.594], ["Ga", 0.5063, 0.9959, 0.5924], ["Ga", 0.6715, 0.3336, 0.5895], ["Ga", 0.8348, 0.6661, 0.5938], ["Ga", 0.8357, 0.1636, 0.5856], ["N", 0.171, 0.6658, 0.5806], ["N", 0.3346, 0.9915, 0.5801], ["N", 0.1734, 0.1618, 0.5801], ["N", 0.3393, 0.4981, 0.5801], ["N", 0.5031, 0.8281, 0.5789], ["N", 0.503, 0.3291, 0.5782], ["N", 0.6683, 0.6588, 0.579], ["N", 0.8347, 0.996, 0.5796], ["N", 0.6713, 0.168, 0.5782], ["N", 0.8348, 0.5012, 0.5774], ["N", 0.0033, 0.8351, 0.5823], ["N", 0.006, 0.3288, 0.5778], ["Ga", 0.1695, 0.6693, 0.5387], ["Ga", 0.3326, 0.998, 0.5387], ["Ga", 0.1675, 0.1652, 0.5384], ["Ga", 0.3351, 0.501, 0.5384], ["Ga", 0.5004, 0.832, 0.5382], ["Ga", 0.4994, 0.3332, 0.5374], ["Ga", 0.6668, 0.6651, 0.5382], ["Ga", 0.8333, 0.9968, 0.5376], ["Ga", 0.6655, 0.1664, 0.5366], ["Ga", 0.8327, 0.5012, 0.5368], ["Ga", 0.0012, 0.8336, 0.5396], ["Ga", 0.002, 0.3335, 0.5363], ["N", 0.0, 0.5, 0.5244], ["N", 0.1667, 0.8333, 0.5244], ["N", 0.0, 0.0, 0.5244], ["N", 0.1667, 0.3333, 0.5244], ["N", 0.3333, 0.6667, 0.5244], ["N", 0.3333, 0.1667, 0.5244], ["N", 0.5, 0.5, 0.5244], ["N", 0.6667, 0.8333, 0.5244], ["N", 0.5, 0.0, 0.5244], ["N", 0.6667, 0.3333, 0.5244], ["N", 0.8333, 0.6667, 0.5244], ["N", 0.8333, 0.1667, 0.5244], ["Ga", 0.0, 0.5, 0.4831], ["Ga", 0.1667, 0.8333, 0.4831], ["Ga", 0.0, 0.0, 0.4831], ["Ga", 0.1667, 0.3333, 0.4831], ["Ga", 0.3333, 0.6667, 0.4831], ["Ga", 0.3333, 0.1667, 0.4831], ["Ga", 0.5, 0.5, 0.4831], ["Ga", 0.6667, 0.8333, 0.4831], ["Ga", 0.5, 0.0, 0.4831], ["Ga", 0.6667, 0.3333, 0.4831], ["Ga", 0.8333, 0.6667, 0.4831], ["Ga", 0.8333, 0.1667, 0.4831], ["N", 0.1667, 0.6667, 0.4696], ["N", 0.3333, 1.0, 0.4696], ["N", 0.1667, 0.1667, 0.4696], ["N", 0.3333, 0.5, 0.4696], ["N", 0.5, 0.8333, 0.4696], ["N", 0.5, 0.3333, 0.4696], ["N", 0.6667, 0.6667, 0.4696], ["N", 0.8333, 1.0, 0.4696], ["N", 0.6667, 0.1667, 0.4696], ["N", 0.8333, 0.5, 0.4696], ["N", 0.0, 0.8333, 0.4696], ["N", 1.0, 0.3333, 0.4696], ["Ga", 0.1667, 0.6667, 0.4282], ["Ga", 0.3333, 1.0, 0.4282], ["Ga", 0.1667, 0.1667, 0.4282], ["Ga", 0.3333, 0.5, 0.4282], ["Ga", 0.5, 0.8333, 0.4282], ["Ga", 0.5, 0.3333, 0.4282], ["Ga", 0.6667, 0.6667, 0.4282], ["Ga", 0.8333, 1.0, 0.4282], ["Ga", 0.6667, 0.1667, 0.4282], ["Ga", 0.8333, 0.5, 0.4282], ["Ga", 0.0, 0.8333, 0.4282], ["Ga", 1.0, 0.3333, 0.4282], ["N", 0.0, 0.5, 0.4147], ["N", 0.1667, 0.8333, 0.4147], ["N", 0.0, 0.0, 0.4147], ["N", 0.1667, 0.3333, 0.4147], ["N", 0.3333, 0.6667, 0.4147], ["N", 0.3333, 0.1667, 0.4147], ["N", 0.5, 0.5, 0.4147], ["N", 0.6667, 0.8333, 0.4147], ["N", 0.5, 0.0, 0.4147], ["N", 0.6667, 0.3333, 0.4147], ["N", 0.8333, 0.6667, 0.4147], ["N", 0.8333, 0.1667, 0.4147], ["Ga", 0.0, 0.5, 0.3733], ["Ga", 0.1667, 0.8333, 0.3733], ["Ga", 0.0, 0.0, 0.3733], ["Ga", 0.1667, 0.3333, 0.3733], ["Ga", 0.3333, 0.6667, 0.3733], ["Ga", 0.3333, 0.1667, 0.3733], ["Ga", 0.5, 0.5, 0.3733], ["Ga", 0.6667, 0.8333, 0.3733], ["Ga", 0.5, 0.0, 0.3733], ["Ga", 0.6667, 0.3333, 0.3733], ["Ga", 0.8333, 0.6667, 0.3733], ["Ga", 0.8333, 0.1667, 0.3733], ["N", 0.1667, 0.6667, 0.3598], ["N", 0.3333, 1.0, 0.3598], ["N", 0.1667, 0.1667, 0.3598], ["N", 0.3333, 0.5, 0.3598], ["N", 0.5, 0.8333, 0.3598], ["N", 0.5, 0.3333, 0.3598], ["N", 0.6667, 0.6667, 0.3598], ["N", 0.8333, 1.0, 0.3598], ["N", 0.6667, 0.1667, 0.3598], ["N", 0.8333, 0.5, 0.3598], ["N", 0.0, 0.8333, 0.3598], ["N", 1.0, 0.3333, 0.3598], ["H", 0.3333, 1.0, 0.3383], ["H", 0.1667, 0.1667, 0.3383], ["H", 0.3333, 0.5, 0.3383], ["H", 0.5, 0.8333, 0.3383], ["H", 0.6667, 0.6667, 0.3383], ["H", 0.6667, 0.1667, 0.3383], ["H", 0.8333, 0.5, 0.3383], ["H", 0.0, 0.8333, 0.3383], ["H", 1.0, 0.3333, 0.3383], ["Ga", 0.9997, 0.5009, 0.0005], ["Ga", 0.1657, 0.8336, 0.0007], ["Ga", 0.9987, 0.998, 0.0067], ["Ga", 0.1665, 0.334, 0.9986], ["Ga", 0.3289, 0.6621, 0.0028], ["Ga", 0.3312, 0.1663, 0.9991], ["Ga", 0.5042, 0.4998, 0.9979], ["Ga", 0.6602, 0.8294, 0.9985], ["Ga", 0.4945, 1.0, 0.9988], ["Ga", 0.6665, 0.3318, 0.0018], ["Ga", 0.8291, 0.6617, 0.9989], ["Ga", 0.8341, 0.1694, 0.001], ["N", 0.1626, 0.6672, 0.0147], ["N", 0.3312, 0.0021, 0.014], ["N", 0.1651, 0.1655, 0.0139], ["N", 0.3361, 0.4949, 0.0133], ["N", 0.4968, 0.8339, 0.0129], ["N", 0.4983, 0.3313, 0.013], ["N", 0.6657, 0.6682, 0.0131], ["N", 0.8298, 0.9979, 0.0123], ["N", 0.6631, 0.1611, 0.0139], ["N", 0.8316, 0.5, 0.0145], ["N", 0.9956, 0.8294, 0.0133], ["N", 0.0028, 0.3341, 0.014], ["Ga", 0.1656, 0.6664, 0.0554], ["Ga", 0.3337, 0.0008, 0.0548], ["Ga", 0.1685, 0.1684, 0.0554], ["Ga", 0.3343, 0.4985, 0.0545], ["Ga", 0.4998, 0.8341, 0.0545], ["Ga", 0.4998, 0.3336, 0.0544], ["Ga", 0.6663, 0.6665, 0.0542], ["Ga", 0.8311, 0.9995, 0.0552], ["Ga", 0.6655, 0.1656, 0.0549], ["Ga", 0.8334, 0.5002, 0.0551], ["Ga", 0.9993, 0.8307, 0.0554], ["Ga", 0.0012, 0.3341, 0.0548], ["N", 0.0, 0.5, 0.0684], ["N", 0.1667, 0.8333, 0.0684], ["N", 0.0, 0.0, 0.0684], ["N", 0.1667, 0.3333, 0.0684], ["N", 0.3333, 0.6667, 0.0684], ["N", 0.3333, 0.1667, 0.0684], ["N", 0.5, 0.5, 0.0684], ["N", 0.6667, 0.8333, 0.0684], ["N", 0.5, 0.0, 0.0684], ["N", 0.6667, 0.3333, 0.0684], ["N", 0.8333, 0.6667, 0.0684], ["N", 0.8333, 0.1667, 0.0684], ["Ga", 0.0, 0.5, 0.1098], ["Ga", 0.1667, 0.8333, 0.1098], ["Ga", 0.0, 0.0, 0.1098], ["Ga", 0.1667, 0.3333, 0.1098], ["Ga", 0.3333, 0.6667, 0.1098], ["Ga", 0.3333, 0.1667, 0.1098], ["Ga", 0.5, 0.5, 0.1098], ["Ga", 0.6667, 0.8333, 0.1098], ["Ga", 0.5, 0.0, 0.1098], ["Ga", 0.6667, 0.3333, 0.1098], ["Ga", 0.8333, 0.6667, 0.1098], ["Ga", 0.8333, 0.1667, 0.1098], ["N", 0.1667, 0.6667, 0.1233], ["N", 0.3333, 1.0, 0.1233], ["N", 0.1667, 0.1667, 0.1233], ["N", 0.3333, 0.5, 0.1233], ["N", 0.5, 0.8333, 0.1233], ["N", 0.5, 0.3333, 0.1233], ["N", 0.6667, 0.6667, 0.1233], ["N", 0.8333, 1.0, 0.1233], ["N", 0.6667, 0.1667, 0.1233], ["N", 0.8333, 0.5, 0.1233], ["N", 0.0, 0.8333, 0.1233], ["N", 1.0, 0.3333, 0.1233], ["Ga", 0.1667, 0.6667, 0.1646], ["Ga", 0.3333, 1.0, 0.1646], ["Ga", 0.1667, 0.1667, 0.1646], ["Ga", 0.3333, 0.5, 0.1646], ["Ga", 0.5, 0.8333, 0.1646], ["Ga", 0.5, 0.3333, 0.1646], ["Ga", 0.6667, 0.6667, 0.1646], ["Ga", 0.8333, 1.0, 0.1646], ["Ga", 0.6667, 0.1667, 0.1646], ["Ga", 0.8333, 0.5, 0.1646], ["Ga", 0.0, 0.8333, 0.1646], ["Ga", 1.0, 0.3333, 0.1646], ["N", 0.0, 0.5, 0.1782], ["N", 0.1667, 0.8333, 0.1782], ["N", 0.0, 0.0, 0.1782], ["N", 0.1667, 0.3333, 0.1782], ["N", 0.3333, 0.6667, 0.1782], ["N", 0.3333, 0.1667, 0.1782], ["N", 0.5, 0.5, 0.1782], ["N", 0.6667, 0.8333, 0.1782], ["N", 0.5, 0.0, 0.1782], ["N", 0.6667, 0.3333, 0.1782], ["N", 0.8333, 0.6667, 0.1782], ["N", 0.8333, 0.1667, 0.1782], ["Ga", 0.0, 0.5, 0.2195], ["Ga", 0.1667, 0.8333, 0.2195], ["Ga", 0.0, 0.0, 0.2195], ["Ga", 0.1667, 0.3333, 0.2195], ["Ga", 0.3333, 0.6667, 0.2195], ["Ga", 0.3333, 0.1667, 0.2195], ["Ga", 0.5, 0.5, 0.2195], ["Ga", 0.6667, 0.8333, 0.2195], ["Ga", 0.5, 0.0, 0.2195], ["Ga", 0.6667, 0.3333, 0.2195], ["Ga", 0.8333, 0.6667, 0.2195], ["Ga", 0.8333, 0.1667, 0.2195], ["N", 0.1667, 0.6667, 0.233], ["N", 0.3333, 1.0, 0.233], ["N", 0.1667, 0.1667, 0.233], ["N", 0.3333, 0.5, 0.233], ["N", 0.5, 0.8333, 0.233], ["N", 0.5, 0.3333, 0.233], ["N", 0.6667, 0.6667, 0.233], ["N", 0.8333, 1.0, 0.233], ["N", 0.6667, 0.1667, 0.233], ["N", 0.8333, 0.5, 0.233], ["N", 0.0, 0.8333, 0.233], ["N", 1.0, 0.3333, 0.233], ["H", 0.3333, 1.0, 0.2546], ["H", 0.1667, 0.1667, 0.2546], ["H", 0.3333, 0.5, 0.2546], ["H", 0.5, 0.8333, 0.2546], ["H", 0.6667, 0.6667, 0.2546], ["H", 0.6667, 0.1667, 0.2546], ["H", 0.8333, 0.5, 0.2546], ["H", 0.0, 0.8333, 0.2546], ["H", 1.0, 0.3333, 0.2546], ["Si", 0.8428, 0.4854, 0.6418], ["O", 0.2564, 0.0063, 0.7013], ["O", 0.3143, 0.0093, 0.9161], ["O", 0.285, 0.2432, 0.7242], ["Si", 0.2419, 0.6275, 0.7111], ["O", 0.0151, 0.2227, 0.7407], ["O", 0.6037, 0.1292, 0.8884], ["O", 0.8353, 0.1924, 0.9624], ["O", 0.9141, 0.6561, 0.8545], ["O", 0.467, 0.8793, 0.8329], ["O", 0.7449, 0.0504, 0.8432], ["La", 0.547, 0.6565, 0.6633], ["O", 0.8997, 0.3656, 0.816], ["O", 0.6343, 0.3582, 0.8539], ["Si", 0.3076, 0.9168, 0.9433], ["O", 0.7123, 0.7938, 0.8428], ["La", 0.8715, 0.2988, 0.7122], ["O", 0.1656, 0.3232, 0.6306], ["Si", 0.9387, 0.0563, 0.7323], ["O", 0.3071, 0.7866, 0.926], ["O", 0.6779, 0.7843, 0.6297], ["O", 0.9462, 0.5661, 0.7752], ["O", 0.9281, 0.0013, 0.8203], ["La", 0.9109, 0.1759, 0.7911], ["O", 0.6347, 0.3546, 0.7812], ["La", 0.5351, 0.236, 0.9217], ["O", 0.5773, 0.8643, 0.683], ["O", 0.1776, 0.829, 0.6371], ["O", 0.1841, 0.8078, 0.8649], ["O", 0.6349, 0.9069, 0.9074], ["Si", 0.5181, 0.3147, 0.6452], ["O", 0.5307, 0.2939, 0.6782], ["La", 0.8687, 0.0945, 0.9182], ["O", 0.901, 0.5012, 0.6734], ["Si", 0.6092, 0.9851, 0.8189], ["Si", 0.6178, 0.1975, 0.7781], ["O", 0.2314, 0.7436, 0.6921], ["O", 0.1954, 0.176, 0.671], ["O", 0.4288, 0.2846, 0.817], ["Si", 0.5346, 0.4103, 0.796], ["O", 0.5046, 0.4473, 0.633], ["O", 0.8532, 0.6316, 0.6324], ["O", 0.7958, 0.0353, 0.716], ["La", 0.4332, 0.9144, 0.8792], ["O", 0.0899, 0.4829, 0.7133], ["O", 0.7974, 0.4541, 0.728], ["Si", 0.2838, 0.3354, 0.8801], ["O", 0.9947, 0.2848, 0.8875], ["O", 0.3793, 0.1207, 0.8634], ["O", 0.551, 0.0056, 0.6289], ["Si", 0.2004, 0.118, 0.7021], ["O", 0.1, 0.634, 0.8196], ["La", 0.6911, 0.5962, 0.8674], ["O", 0.6898, 0.7055, 0.9193], ["O", 0.6695, 0.9399, 0.7927], ["Si", 0.8332, 0.3352, 0.9509], ["O", 0.6277, 0.5559, 0.812], ["Si", 0.6984, 0.6809, 0.7221], ["Si", 0.0774, 0.1865, 0.6518], ["La", 0.7566, 0.7879, 0.7925], ["O", 0.7513, 0.2129, 0.7606], ["O", 0.4411, 0.391, 0.8676], ["O", 0.6413, 0.7854, 0.7335], ["O", 0.6849, 0.3191, 0.9633], ["Si", 0.2906, 0.6357, 0.9347], ["O", 0.1773, 0.1981, 0.8638], ["Si", 0.8952, 0.5972, 0.7452], ["O", 0.9932, 0.243, 0.6709], ["O", 0.3024, 0.3019, 0.9136], ["O", 0.908, 0.9772, 0.7617], ["O", 0.9494, 0.4482, 0.625], ["La", 0.136, 0.9939, 0.8819], ["O", 0.9019, 0.9771, 0.878], ["La", 0.5325, 0.3297, 0.7279], ["O", 0.4677, 0.114, 0.7619], ["Si", 0.1115, 0.4474, 0.8881], ["O", 0.5436, 0.5046, 0.9598], ["O", 0.5246, 0.9587, 0.7267], ["O", 0.3428, 0.6528, 0.6337], ["O", 0.4457, 0.4221, 0.7697], ["O", 0.0758, 0.0754, 0.9279], ["La", 0.7957, 0.2928, 0.8641], ["O", 0.0336, 0.0211, 0.7112], ["La", 0.1399, 0.498, 0.6572], ["O", 0.5603, 0.5377, 0.7135], ["La", 0.3088, 0.8962, 0.7428], ["O", 0.0455, 0.5255, 0.8699], ["O", 0.1522, 0.2928, 0.9608], ["Si", 0.8282, 0.9564, 0.8481], ["O", 0.1552, 0.516, 0.9189], ["Si", 0.0131, 0.5016, 0.7982], ["O", 0.9644, 0.4731, 0.963], ["O", 0.1719, 0.8566, 0.9627], ["La", 0.4053, 0.9427, 0.6622], ["La", 0.0141, 0.7745, 0.6801], ["O", 0.2993, 0.677, 0.7427], ["O", 0.6174, 0.1332, 0.8094], ["Si", 0.6849, 0.5803, 0.9404], ["Si", 0.4654, 0.2721, 0.8497], ["O", 0.8089, 0.3084, 0.9179], ["O", 0.1008, 0.4374, 0.7822], ["O", 0.794, 0.7397, 0.6944], ["O", 0.8207, 0.6545, 0.9605], ["O", 0.0274, 0.7225, 0.729], ["Si", 0.6281, 0.9075, 0.7149], ["O", 0.6782, 0.4791, 0.9147], ["O", 0.3208, 0.1848, 0.9601], ["O", 0.3263, 0.5642, 0.6943], ["O", 0.6823, 0.3553, 0.6318], ["O", 0.4039, 0.1711, 0.6301], ["Si", 0.5983, 0.7794, 0.9284], ["Si", 0.2098, 0.2114, 0.9417], ["O", 0.2743, 0.609, 0.9673], ["O", 0.4373, 0.6545, 0.923], ["O", 0.9991, 0.0441, 0.6334], ["O", 0.6479, 0.8405, 0.9601], ["Si", 0.0639, 0.6637, 0.8519], ["La", 0.2569, 0.4263, 0.7482], ["O", 0.4573, 0.0055, 0.9602], ["O", 0.256, 0.4651, 0.8752], ["O", 0.7805, 0.6579, 0.7497]]}, "structure_after_r2scan": {"lattice_angstrom": [[9.567, 5.524, 0.0], [-9.567, 5.524, 0.0], [0.0, 0.0, 47.327]], "sites_fractional": [["Ga", 0.9995, 0.4976, 0.5879], ["Ga", 0.1693, 0.8332, 0.5981], ["Ga", 0.0008, 0.0059, 0.5952], ["Ga", 0.1742, 0.3322, 0.5918], ["Ga", 0.3398, 0.6671, 0.5949], ["Ga", 0.3416, 0.1627, 0.5929], ["Ga", 0.5041, 0.4953, 0.5936], ["Ga", 0.6663, 0.828, 0.5941], ["Ga", 0.5051, 0.9972, 0.5929], ["Ga", 0.6711, 0.3352, 0.5896], ["Ga", 0.8346, 0.6688, 0.5938], ["Ga", 0.8354, 0.1646, 0.5865], ["N", 0.17, 0.6674, 0.5806], ["N", 0.3348, 0.9941, 0.58], ["N", 0.1734, 0.1644, 0.5801], ["N", 0.3394, 0.4995, 0.5799], ["N", 0.5027, 0.8302, 0.579], ["N", 0.5031, 0.3311, 0.5783], ["N", 0.6676, 0.6599, 0.579], ["N", 0.8331, 0.9971, 0.579], ["N", 0.671, 0.1692, 0.5784], ["N", 0.8342, 0.5028, 0.5773], ["N", 0.0031, 0.8379, 0.5822], ["N", 0.0052, 0.3302, 0.5779], ["Ga", 0.1695, 0.6696, 0.5389], ["Ga", 0.3326, 0.9984, 0.5389], ["Ga", 0.1676, 0.1656, 0.5385], ["Ga", 0.3352, 0.5012, 0.5385], ["Ga", 0.5003, 0.8323, 0.5384], ["Ga", 0.4995, 0.3336, 0.5375], ["Ga", 0.6667, 0.6652, 0.5383], ["Ga", 0.833, 0.9972, 0.5376], ["Ga", 0.6655, 0.1664, 0.5369], ["Ga", 0.8327, 0.5014, 0.5369], ["Ga", 0.0012, 0.8341, 0.5397], ["Ga", 0.0018, 0.3334, 0.5366], ["N", 0.0, 0.5, 0.5244], ["N", 0.1667, 0.8333, 0.5244], ["N", 0.0, 0.0, 0.5244], ["N", 0.1667, 0.3333, 0.5244], ["N", 0.3333, 0.6667, 0.5244], ["N", 0.3333, 0.1667, 0.5244], ["N", 0.5, 0.5, 0.5244], ["N", 0.6667, 0.8333, 0.5244], ["N", 0.5, 0.0, 0.5244], ["N", 0.6667, 0.3333, 0.5244], ["N", 0.8333, 0.6667, 0.5244], ["N", 0.8333, 0.1667, 0.5244], ["Ga", 0.0, 0.5, 0.4831], ["Ga", 0.1667, 0.8333, 0.4831], ["Ga", 0.0, 0.0, 0.4831], ["Ga", 0.1667, 0.3333, 0.4831], ["Ga", 0.3333, 0.6667, 0.4831], ["Ga", 0.3333, 0.1667, 0.4831], ["Ga", 0.5, 0.5, 0.4831], ["Ga", 0.6667, 0.8333, 0.4831], ["Ga", 0.5, 0.0, 0.4831], ["Ga", 0.6667, 0.3333, 0.4831], ["Ga", 0.8333, 0.6667, 0.4831], ["Ga", 0.8333, 0.1667, 0.4831], ["N", 0.1667, 0.6667, 0.4696], ["N", 0.3333, 1.0, 0.4696], ["N", 0.1667, 0.1667, 0.4696], ["N", 0.3333, 0.5, 0.4696], ["N", 0.5, 0.8333, 0.4696], ["N", 0.5, 0.3333, 0.4696], ["N", 0.6667, 0.6667, 0.4696], ["N", 0.8333, 1.0, 0.4696], ["N", 0.6667, 0.1667, 0.4696], ["N", 0.8333, 0.5, 0.4696], ["N", 0.0, 0.8333, 0.4696], ["N", 1.0, 0.3333, 0.4696], ["Ga", 0.1667, 0.6667, 0.4282], ["Ga", 0.3333, 1.0, 0.4282], ["Ga", 0.1667, 0.1667, 0.4282], ["Ga", 0.3333, 0.5, 0.4282], ["Ga", 0.5, 0.8333, 0.4282], ["Ga", 0.5, 0.3333, 0.4282], ["Ga", 0.6667, 0.6667, 0.4282], ["Ga", 0.8333, 1.0, 0.4282], ["Ga", 0.6667, 0.1667, 0.4282], ["Ga", 0.8333, 0.5, 0.4282], ["Ga", 0.0, 0.8333, 0.4282], ["Ga", 1.0, 0.3333, 0.4282], ["N", 0.0, 0.5, 0.4147], ["N", 0.1667, 0.8333, 0.4147], ["N", 0.0, 0.0, 0.4147], ["N", 0.1667, 0.3333, 0.4147], ["N", 0.3333, 0.6667, 0.4147], ["N", 0.3333, 0.1667, 0.4147], ["N", 0.5, 0.5, 0.4147], ["N", 0.6667, 0.8333, 0.4147], ["N", 0.5, 0.0, 0.4147], ["N", 0.6667, 0.3333, 0.4147], ["N", 0.8333, 0.6667, 0.4147], ["N", 0.8333, 0.1667, 0.4147], ["Ga", 0.0, 0.5, 0.3733], ["Ga", 0.1667, 0.8333, 0.3733], ["Ga", 0.0, 0.0, 0.3733], ["Ga", 0.1667, 0.3333, 0.3733], ["Ga", 0.3333, 0.6667, 0.3733], ["Ga", 0.3333, 0.1667, 0.3733], ["Ga", 0.5, 0.5, 0.3733], ["Ga", 0.6667, 0.8333, 0.3733], ["Ga", 0.5, 0.0, 0.3733], ["Ga", 0.6667, 0.3333, 0.3733], ["Ga", 0.8333, 0.6667, 0.3733], ["Ga", 0.8333, 0.1667, 0.3733], ["N", 0.1667, 0.6667, 0.3598], ["N", 0.3333, 1.0, 0.3598], ["N", 0.1667, 0.1667, 0.3598], ["N", 0.3333, 0.5, 0.3598], ["N", 0.5, 0.8333, 0.3598], ["N", 0.5, 0.3333, 0.3598], ["N", 0.6667, 0.6667, 0.3598], ["N", 0.8333, 1.0, 0.3598], ["N", 0.6667, 0.1667, 0.3598], ["N", 0.8333, 0.5, 0.3598], ["N", 0.0, 0.8333, 0.3598], ["N", 1.0, 0.3333, 0.3598], ["H", 0.3333, 1.0, 0.3383], ["H", 0.1667, 0.1667, 0.3383], ["H", 0.3333, 0.5, 0.3383], ["H", 0.5, 0.8333, 0.3383], ["H", 0.6667, 0.6667, 0.3383], ["H", 0.6667, 0.1667, 0.3383], ["H", 0.8333, 0.5, 0.3383], ["H", 0.0, 0.8333, 0.3383], ["H", 1.0, 0.3333, 0.3383], ["Ga", 0.999, 0.5035, 0.0005], ["Ga", 0.1653, 0.8358, 0.0007], ["Ga", 0.9978, 0.9997, 0.0061], ["Ga", 0.1654, 0.3369, 0.9989], ["Ga", 0.3282, 0.6648, 0.0026], ["Ga", 0.3297, 0.1692, 0.9988], ["Ga", 0.5036, 0.5028, 0.9977], ["Ga", 0.6586, 0.8321, 0.9983], ["Ga", 0.4931, 0.0025, 0.9985], ["Ga", 0.6653, 0.3343, 0.0017], ["Ga", 0.8281, 0.6642, 0.9985], ["Ga", 0.8331, 0.172, 0.0008], ["N", 0.162, 0.6693, 0.0148], ["N", 0.3304, 0.0051, 0.0139], ["N", 0.1637, 0.1676, 0.0138], ["N", 0.3357, 0.4982, 0.0132], ["N", 0.4957, 0.8366, 0.0129], ["N", 0.4973, 0.334, 0.0129], ["N", 0.6652, 0.6711, 0.013], ["N", 0.8291, 0.0003, 0.0122], ["N", 0.662, 0.1635, 0.0138], ["N", 0.8305, 0.5025, 0.0145], ["N", 0.9948, 0.8312, 0.0133], ["N", 0.0015, 0.3364, 0.0141], ["Ga", 0.1654, 0.6667, 0.0553], ["Ga", 0.3337, 0.0013, 0.0546], ["Ga", 0.1683, 0.1685, 0.0552], ["Ga", 0.3344, 0.4991, 0.0544], ["Ga", 0.4996, 0.8345, 0.0544], ["Ga", 0.4995, 0.3338, 0.0542], ["Ga", 0.6662, 0.6668, 0.0541], ["Ga", 0.8309, 0.9998, 0.0549], ["Ga", 0.6651, 0.1657, 0.0547], ["Ga", 0.8332, 0.5006, 0.0549], ["Ga", 0.999, 0.8309, 0.0551], ["Ga", 0.0011, 0.3344, 0.0548], ["N", 0.0, 0.5, 0.0684], ["N", 0.1667, 0.8333, 0.0684], ["N", 0.0, 0.0, 0.0684], ["N", 0.1667, 0.3333, 0.0684], ["N", 0.3333, 0.6667, 0.0684], ["N", 0.3333, 0.1667, 0.0684], ["N", 0.5, 0.5, 0.0684], ["N", 0.6667, 0.8333, 0.0684], ["N", 0.5, 0.0, 0.0684], ["N", 0.6667, 0.3333, 0.0684], ["N", 0.8333, 0.6667, 0.0684], ["N", 0.8333, 0.1667, 0.0684], ["Ga", 0.0, 0.5, 0.1098], ["Ga", 0.1667, 0.8333, 0.1098], ["Ga", 0.0, 0.0, 0.1098], ["Ga", 0.1667, 0.3333, 0.1098], ["Ga", 0.3333, 0.6667, 0.1098], ["Ga", 0.3333, 0.1667, 0.1098], ["Ga", 0.5, 0.5, 0.1098], ["Ga", 0.6667, 0.8333, 0.1098], ["Ga", 0.5, 0.0, 0.1098], ["Ga", 0.6667, 0.3333, 0.1098], ["Ga", 0.8333, 0.6667, 0.1098], ["Ga", 0.8333, 0.1667, 0.1098], ["N", 0.1667, 0.6667, 0.1233], ["N", 0.3333, 1.0, 0.1233], ["N", 0.1667, 0.1667, 0.1233], ["N", 0.3333, 0.5, 0.1233], ["N", 0.5, 0.8333, 0.1233], ["N", 0.5, 0.3333, 0.1233], ["N", 0.6667, 0.6667, 0.1233], ["N", 0.8333, 1.0, 0.1233], ["N", 0.6667, 0.1667, 0.1233], ["N", 0.8333, 0.5, 0.1233], ["N", 0.0, 0.8333, 0.1233], ["N", 1.0, 0.3333, 0.1233], ["Ga", 0.1667, 0.6667, 0.1646], ["Ga", 0.3333, 1.0, 0.1646], ["Ga", 0.1667, 0.1667, 0.1646], ["Ga", 0.3333, 0.5, 0.1646], ["Ga", 0.5, 0.8333, 0.1646], ["Ga", 0.5, 0.3333, 0.1646], ["Ga", 0.6667, 0.6667, 0.1646], ["Ga", 0.8333, 1.0, 0.1646], ["Ga", 0.6667, 0.1667, 0.1646], ["Ga", 0.8333, 0.5, 0.1646], ["Ga", 0.0, 0.8333, 0.1646], ["Ga", 1.0, 0.3333, 0.1646], ["N", 0.0, 0.5, 0.1782], ["N", 0.1667, 0.8333, 0.1782], ["N", 0.0, 0.0, 0.1782], ["N", 0.1667, 0.3333, 0.1782], ["N", 0.3333, 0.6667, 0.1782], ["N", 0.3333, 0.1667, 0.1782], ["N", 0.5, 0.5, 0.1782], ["N", 0.6667, 0.8333, 0.1782], ["N", 0.5, 0.0, 0.1782], ["N", 0.6667, 0.3333, 0.1782], ["N", 0.8333, 0.6667, 0.1782], ["N", 0.8333, 0.1667, 0.1782], ["Ga", 0.0, 0.5, 0.2195], ["Ga", 0.1667, 0.8333, 0.2195], ["Ga", 0.0, 0.0, 0.2195], ["Ga", 0.1667, 0.3333, 0.2195], ["Ga", 0.3333, 0.6667, 0.2195], ["Ga", 0.3333, 0.1667, 0.2195], ["Ga", 0.5, 0.5, 0.2195], ["Ga", 0.6667, 0.8333, 0.2195], ["Ga", 0.5, 0.0, 0.2195], ["Ga", 0.6667, 0.3333, 0.2195], ["Ga", 0.8333, 0.6667, 0.2195], ["Ga", 0.8333, 0.1667, 0.2195], ["N", 0.1667, 0.6667, 0.233], ["N", 0.3333, 1.0, 0.233], ["N", 0.1667, 0.1667, 0.233], ["N", 0.3333, 0.5, 0.233], ["N", 0.5, 0.8333, 0.233], ["N", 0.5, 0.3333, 0.233], ["N", 0.6667, 0.6667, 0.233], ["N", 0.8333, 1.0, 0.233], ["N", 0.6667, 0.1667, 0.233], ["N", 0.8333, 0.5, 0.233], ["N", 0.0, 0.8333, 0.233], ["N", 1.0, 0.3333, 0.233], ["H", 0.3333, 1.0, 0.2546], ["H", 0.1667, 0.1667, 0.2546], ["H", 0.3333, 0.5, 0.2546], ["H", 0.5, 0.8333, 0.2546], ["H", 0.6667, 0.6667, 0.2546], ["H", 0.6667, 0.1667, 0.2546], ["H", 0.8333, 0.5, 0.2546], ["H", 0.0, 0.8333, 0.2546], ["H", 1.0, 0.3333, 0.2546], ["Si", 0.8424, 0.4903, 0.6418], ["O", 0.2517, 0.015, 0.7015], ["O", 0.31, 0.0161, 0.9163], ["O", 0.2804, 0.2555, 0.7227], ["Si", 0.2393, 0.6406, 0.7114], ["O", 0.0114, 0.2317, 0.7406], ["O", 0.601, 0.1406, 0.8885], ["O", 0.8336, 0.1982, 0.9623], ["O", 0.9047, 0.6574, 0.8551], ["O", 0.4648, 0.8919, 0.8328], ["O", 0.7431, 0.0639, 0.843], ["La", 0.5426, 0.6642, 0.6634], ["O", 0.8951, 0.3735, 0.8156], ["O", 0.6281, 0.3658, 0.853], ["Si", 0.3046, 0.9216, 0.9431], ["O", 0.7034, 0.8046, 0.8425], ["La", 0.8686, 0.31, 0.713], ["O", 0.1667, 0.3319, 0.6306], ["Si", 0.9336, 0.0651, 0.7321], ["O", 0.303, 0.7922, 0.9253], ["O", 0.6804, 0.7881, 0.6296], ["O", 0.9378, 0.5736, 0.7753], ["O", 0.9213, 0.0082, 0.8197], ["La", 0.9066, 0.1852, 0.791], ["O", 0.6324, 0.3685, 0.7811], ["La", 0.531, 0.2456, 0.9217], ["O", 0.5745, 0.872, 0.6824], ["O", 0.1802, 0.8378, 0.6369], ["O", 0.176, 0.818, 0.8644], ["O", 0.6274, 0.9132, 0.9074], ["Si", 0.5176, 0.3196, 0.6453], ["O", 0.5297, 0.2951, 0.678], ["La", 0.8593, 0.1025, 0.9172], ["O", 0.8984, 0.5071, 0.6735], ["Si", 0.607, 0.0001, 0.8191], ["Si", 0.617, 0.2123, 0.7782], ["O", 0.2257, 0.7533, 0.6919], ["O", 0.1879, 0.1748, 0.6697], ["O", 0.4219, 0.2907, 0.8163], ["Si", 0.5285, 0.4196, 0.7958], ["O", 0.5047, 0.4527, 0.6332], ["O", 0.8542, 0.6363, 0.6321], ["O", 0.7917, 0.0455, 0.7155], ["La", 0.4278, 0.9262, 0.8788], ["O", 0.088, 0.4955, 0.7138], ["O", 0.7916, 0.4646, 0.7276], ["Si", 0.2795, 0.3417, 0.8801], ["O", 0.9906, 0.2928, 0.8862], ["O", 0.3747, 0.1272, 0.863], ["O", 0.5457, 0.0097, 0.6295], ["Si", 0.1949, 0.126, 0.7017], ["O", 0.0914, 0.6434, 0.8194], ["La", 0.6828, 0.6044, 0.8666], ["O", 0.6881, 0.7155, 0.9194], ["O", 0.6652, 0.9557, 0.7923], ["Si", 0.8312, 0.3413, 0.9509], ["O", 0.6187, 0.565, 0.8122], ["Si", 0.6932, 0.6915, 0.7221], ["Si", 0.0732, 0.1948, 0.6514], ["La", 0.7451, 0.7972, 0.7921], ["O", 0.7493, 0.2262, 0.7606], ["O", 0.4355, 0.3963, 0.8672], ["O", 0.6352, 0.7961, 0.7333], ["O", 0.6828, 0.3252, 0.9632], ["Si", 0.2873, 0.6419, 0.9342], ["O", 0.1725, 0.2041, 0.8641], ["Si", 0.8876, 0.6062, 0.7454], ["O", 0.9947, 0.2549, 0.6711], ["O", 0.2984, 0.3088, 0.9136], ["O", 0.9011, 0.9847, 0.7613], ["O", 0.9479, 0.4514, 0.6251], ["La", 0.1295, 0.0006, 0.8824], ["O", 0.8959, 0.9838, 0.8776], ["La", 0.528, 0.3415, 0.728], ["O", 0.4679, 0.1284, 0.7616], ["Si", 0.1083, 0.4545, 0.8875], ["O", 0.5424, 0.5118, 0.9596], ["O", 0.5209, 0.9734, 0.7245], ["O", 0.3414, 0.6516, 0.6333], ["O", 0.4409, 0.4311, 0.7693], ["O", 0.0689, 0.0844, 0.9288], ["La", 0.7931, 0.3067, 0.8637], ["O", 0.029, 0.0301, 0.7111], ["La", 0.1389, 0.5054, 0.6579], ["O", 0.556, 0.5491, 0.7127], ["La", 0.3068, 0.911, 0.7434], ["O", 0.0462, 0.5366, 0.8696], ["O", 0.1555, 0.3068, 0.961], ["Si", 0.8228, 0.9659, 0.8476], ["O", 0.1523, 0.5211, 0.9185], ["Si", 0.0068, 0.5106, 0.7979], ["O", 0.9626, 0.4786, 0.9632], ["O", 0.1698, 0.8605, 0.9629], ["La", 0.4031, 0.9569, 0.6635], ["La", 0.0092, 0.7809, 0.681], ["O", 0.2979, 0.6928, 0.7427], ["O", 0.6136, 0.1476, 0.8097], ["Si", 0.6832, 0.5889, 0.94], ["Si", 0.4594, 0.2782, 0.8491], ["O", 0.8093, 0.3168, 0.9179], ["O", 0.0968, 0.4497, 0.7817], ["O", 0.7916, 0.7511, 0.6948], ["O", 0.8191, 0.6615, 0.9602], ["O", 0.0202, 0.7318, 0.7294], ["Si", 0.624, 0.9184, 0.7143], ["O", 0.6748, 0.488, 0.9142], ["O", 0.3169, 0.1907, 0.96], ["O", 0.3241, 0.5778, 0.6945], ["O", 0.6815, 0.3606, 0.6316], ["O", 0.4026, 0.1766, 0.6301], ["Si", 0.5937, 0.7865, 0.9283], ["Si", 0.2061, 0.2197, 0.9419], ["O", 0.2729, 0.6197, 0.967], ["O", 0.4341, 0.6593, 0.923], ["O", 0.9885, 0.0575, 0.6318], ["O", 0.6427, 0.8468, 0.9601], ["Si", 0.057, 0.6717, 0.8518], ["La", 0.2507, 0.4366, 0.7483], ["O", 0.454, 0.009, 0.9601], ["O", 0.253, 0.472, 0.8747], ["O", 0.7724, 0.6662, 0.7498]]}, "definitions": "The barrier for holes is the channel's valence edge less the insulator's, and that for electrons is the insulator's conduction edge less the channel's. By our own rule, the glass's valence edge passes over one filled level for every 20 anions, which in oxides usually puts it 0.2 to 0.7 eV under the highest, and with nitrogen can put it further. Its conduction edge passes over up to as many empty levels that are spread over fewer than ten atoms.", "run_times": ["r²SCAN and HSE06 on the channel's crystal (4 atoms): 11 s on 16 vCPUs (Intel Xeon).", "melt, quench and vibrations of the glass with PET-MAD, 6 runs (112 atoms): 1,949 to 2,708 s each on 4 vCPUs (AMD EPYC).", "r²SCAN relaxation of the glass in the DFT code, 6 runs (112 atoms): 209 to 543 s each on 16 vCPUs (AMD EPYC).", "levels of the glass in the DFT code, once with HSE06 and twice with dielectric-dependent PBE0, 6 runs (112 atoms): 307 to 638 s each on 16 vCPUs (AMD EPYC).", "melt and quench of the insulator on the channel with PET-MAD, 10 runs (289 atoms): 918 to 1,954 s each on 16 vCPUs (AMD EPYC, Intel Xeon).", "r²SCAN relaxation of the stack in the DFT code, 10 runs (379 atoms): 397 to 1,774 s each on 16 vCPUs (AMD EPYC, Intel Xeon)."]}